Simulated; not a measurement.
{"formula": "CrS2IO8", "space_group": "C2/m", "property": "magnetocrystalline anisotropy and orbital moments", "method": {"name": "r²SCAN with spin–orbit coupling, in the projected form, by second variation", "program": "dft", "known_error": "On insulators with first-row d³ or high-spin d⁵ ions in our tests, it missed the measured anisotropy by up to 0.35 meV per magnetic atom. On eight of those in the DFT code, second variation missed by up to 0.13 meV, which was half of that crystal's measured value, and gave the wrong sign for one with a tiny anisotropy. r²SCAN has no unique form for spins that can tilt. On 60 random magnets with small cells, in the DFT code but with older PAW data and coarser k-meshes, the spin–orbit part in its multicollinear form, which we trust less, differed from the projected form's by a median of 21%, and had the other sign for 6. In the projected form, second variation came within 10% of self-consistent runs for 56 of the 58 of those that had both."}, "notes": ["These values belong to the calculated collinear order, which may well not be the real one, and another order would have others.", "In the calculated order, spins are opposed in half of the Cr–Cr pairs at 4.99 Å and in all at 5.15 Å. The real crystal's pattern can be another.", "Spin–orbit coupling is added to the collinear state by second variation. In r²SCAN the spin moments within atomic spheres are Cr ±2.40 μB. This calculation leaves out the U, so its moments and gap differ from the ground state's. Without spin–orbit coupling, and on a rough k-mesh, the gap is about 2.0 eV.", "The anisotropy is for 0 K, and includes the dipolar energy. We haven't tested the orbital moments against measurements.", "The remaining notes are on the crystal's structure and ground state.", "In our tests on oxides, the gap in r²SCAN with a U missed measured ones by 0.5 eV on average, and was about as often too wide as too narrow.", "With spin–orbit coupling a gap in r²SCAN+U is usually too narrow, so it needn't be nearer the real one than the gap without.", "r²SCAN+U can choose the wrong magnetic order, or give one to a crystal that really has none."], "caution": "Some of these results are doubtful; see the notes after them.", "structure": {"cell": {"a": 8.548, "b": 5.152, "c": 8.863, "beta": 101.97}, "sites": [["Cr", "2a", 0, 0, 0], ["S", "4i", 0.3133, 0, 0.8195], ["I", "2c", 0, 0, 0.5], ["O", "4i", 0.2002, 0, 0.9231], ["O", "4i", 0.2381, 0, 0.6539], ["O", "8j", 0.0843, 0.267, 0.1537]], "relaxed_in": "r²SCAN+U (U = 1 eV on Cr)", "starting_structure": "a calculated one from the Alexandria database"}, "values": {"anisotropy_constant_MJ_per_m3": 0.03, "anisotropy_energy_meV_per_magnetic_atom": 0.036, "easy_axis": "[0.37 −0.03 1]", "hard_axis": "[0.18 1 −0.02]", "direction_is_clear_of_the_known_error": false, "orbital_moments_μB": {"spins along [0.37 −0.03 1]": {"Cr": -0.03}, "spins along [1 −0.53 −0.16]": {"Cr": -0.028}}}, "ground_state": {"method": "r²SCAN+U", "program": "dft", "energy_above_hull_meV_per_atom": 48, "magnetic_order": "antiferromagnetic"}, "notes_on_the_results": {"notes": ["The easiest direction comes out as [0.37 −0.03 1]. Spins along [1 −0.53 −0.16] cost 0.0356 meV per magnetic atom more, and along [0.18 1 −0.02], the hardest, 0.0661. The barrier between the first two is K = 0.0299 MJ/m³. K is less than semilocal functionals usually miss by in an insulator, so which direction is easier isn't settled. The order has less symmetry than the crystal, and this is for the domain whose spins are reversed by the shortest step along [110] and kept by that along [1 −1 0].", "In meV per magnetic atom, the energy along [1 −0.53 −0.16] less that along [0.37 −0.03 1] is made of +0.0383 from spin–orbit coupling in second variation and −0.0027 from the dipolar fields between the atoms (without a sample's shape). Half the change in each element's spin–orbit energy is Cr +0.0323, S +0.0020, I +0.0019, O +0.0029. That splits what two elements cause together equally between them, and would add up to the first part if second order were exact.", "Orbital moments are means over a site's atoms, projected on orthogonalised (Löwdin) atomic orbitals, in second variation, and positive where parallel to the atom's spin.", "The dipolar part is summed over the spin density of the run without spin–orbit coupling. It leaves out each atom's field on itself, taking an atom to be all the points that lie nearest to it. With touching spheres as the atoms, it would be −0.0030 meV per magnetic atom, in place of −0.0027.", "In its projected form, r²SCAN sees the spin density only along the direction that is being tested, so a tilt of the spins away from that direction has no exchange field.", "The finest k-mesh has 256 points, with a smearing of 0.05 eV. The directions are compared by their free energies at that smearing. The PAW data and the cutoff, of 594 eV, are the defaults of the DFT code."]}, "run_times": {"this_property": ["r²SCAN single point (24 atoms, 32 k-points, spin-polarised): 57 s on 4 vCPUs (Intel Xeon).", "NumPy and SciPy, dipolar sum over the spin density: 34 s on 4 vCPUs (Intel Xeon).", "r²SCAN single point with force-theorem magnetic anisotropy, continued from the converged state, 2 runs (24 atoms, 32 k-points, spin-polarised): 89 s and 6.8 min (256-point k-mesh for the non-self-consistent bands) on 4 vCPUs (Intel Xeon).", "Together these used 39 vCPU-minutes."]}}